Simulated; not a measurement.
{"formula": "In2CrSbO8", "space_group": "Cmmm", "property": "phonon spectrum", "method": {"name": "harmonic phonons by finite displacements in r²SCAN+U", "program": "Our DFT code for the forces and phonopy 4.13 for the interpolation, with our own scripts for the force constants and sums", "known_error": "In our tests of r²SCAN, 11 of 136 crystals with a measured structure had an imaginary mode, and in 7 crystals whose lowest mode was at 20i to 73i cm⁻¹, VASP's lay within 9 cm⁻¹ of it."}, "notes": ["The force constants are from frozen waves at 6 distinct wavevectors, on a superlattice that is at least 9 Å across.", "The LO–TO splitting is from Born charges and ε∞ found by perturbation theory in our DFT code with PBEsol+U, on the crystal as relaxed in PBEsol+U, with a U of 2.8 eV on Cr, so the longitudinal modes and the highest frequency are less sure than the rest.", "The optical frequencies at Γ are without the shift of the longitudinal modes.", "The zone's boundary is listed only where a wave doubles the cell.", "The dispersion's lines are in the reciprocal axes of the conventional cell, and run from Γ up to the wave that doubles the primitive cell. A point with * is interpolated, which is least sure for the lowest branches, and can make a real mode imaginary. At ζ = 0 the longitudinal modes have their shift for that direction. On a superlattice under 10 Å across, a low mode with * can be off by half or more, as one was in our test of HfVGe.", "A negative frequency is an imaginary one.", "Wavevectors q are in the reciprocal axes of the conventional cell.", "The values leave out spin–orbit coupling.", "The remaining notes are on the crystal's structure and ground state.", "r²SCAN+U can choose the wrong magnetic order, or give one to a crystal that really has none."], "caution": "Some of these results are doubtful; see the notes after them.", "structure": {"cell": {"a": 6.588, "b": 6.792, "c": 6.256}, "sites": [["In", "4k", 0, 0, 0.2456], ["Cr", "2b", 0.5, 0, 0], ["Sb", "2c", 0.5, 0, 0.5], ["O", "4g", 0.229, 0, 0], ["O", "4h", 0.2069, 0, 0.5], ["O", "8n", 0, 0.3187, 0.2413]], "relaxed_in": "r²SCAN+U (U = 1 eV on Cr)", "starting_structure": "a calculated one from the Alexandria database"}, "values": {"has_imaginary_modes": true, "most_imaginary_frequency_cm-1": -47, "most_imaginary_at": "q = (1, 0, 0)", "highest_frequency_cm-1": 804, "optical_frequencies_at_gamma_cm-1": [79, 103, 105, 130, 137, 191, 192, 225, 254, 259, 264, 303, 310, 316, 322, 355, 406, 411, 414, 450, 460, 480, 509, 515, 520, 549, 567, 584, 592, 660, 692, 703, 775], "highest_longitudinal_frequency_at_gamma_cm-1": 783, "frequencies_at_zone_boundary_cm-1": {"q = (1, 0, 0)": [-47, 44, 58, 86, 105, 117, 138, 150, 177, 227, 230, 230, 266, 275, 289, 289, 322, 341, 359, 366, 429, 439, 440, 461, 483, 487, 498, 515, 518, 563, 588, 680, 690, 698, 704, 784], "q = (1/2, 1/2, 0)": [24, 108, 118, 119, 128, 142, 146, 161, 173, 198, 199, 210, 249, 284, 285, 301, 310, 329, 374, 390, 415, 424, 426, 469, 477, 482, 503, 507, 538, 592, 613, 666, 667, 701, 745, 801], "q = (0, 0, 1/2)": [71, 83, 87, 96, 169, 173, 175, 183, 192, 193, 207, 215, 216, 225, 255, 291, 319, 358, 392, 394, 409, 453, 471, 499, 505, 510, 534, 537, 555, 591, 602, 630, 633, 692, 725, 767], "q = (1, 0, 1/2)": [74, 77, 92, 98, 163, 182, 194, 202, 204, 204, 207, 217, 222, 242, 272, 287, 302, 344, 355, 362, 421, 425, 443, 466, 480, 485, 514, 520, 533, 550, 572, 684, 689, 693, 711, 781], "q = (1/2, 1/2, 1/2)": [124, 128, 134, 138, 145, 146, 156, 174, 187, 202, 206, 240, 242, 265, 267, 295, 315, 318, 368, 389, 413, 419, 433, 466, 481, 483, 490, 522, 545, 568, 634, 643, 701, 714, 718, 785]}, "dispersion_cm-1": {"(ζ, 0, 0)": {"ζ = 0": [0, 0, 0, 79, 103, 105, 130, 137, 191, 225, 252, 259, 264, 273, 303, 310, 316, 322, 355, 406, 414, 424, 450, 460, 509, 515, 520, 549, 567, 584, 592, 594, 660, 703, 775, 783], "ζ = 1/2*": [24, 59, 112, 116, 130, 140, 144, 174, 181, 186, 207, 214, 251, 279, 296, 304, 324, 325, 363, 386, 421, 421, 439, 469, 477, 499, 517, 526, 568, 571, 574, 663, 672, 700, 740, 803], "ζ = 1": [-47, 44, 58, 86, 105, 117, 138, 150, 177, 227, 230, 230, 266, 275, 289, 289, 322, 341, 359, 366, 429, 439, 440, 461, 483, 487, 498, 515, 518, 563, 588, 680, 690, 698, 704, 784]}, "(0, ζ, 0)": {"ζ = 0": [0, 0, 0, 79, 103, 105, 134, 137, 192, 215, 254, 259, 264, 265, 303, 316, 322, 331, 355, 406, 411, 414, 457, 460, 480, 509, 515, 520, 549, 584, 592, 660, 664, 692, 703, 775], "ζ = 1/2*": [32, 47, 84, 96, 126, 127, 145, 160, 169, 205, 213, 240, 264, 271, 297, 300, 326, 331, 370, 374, 416, 436, 445, 460, 465, 485, 496, 513, 556, 572, 584, 668, 691, 694, 710, 783], "ζ = 1": [-47, 44, 58, 86, 105, 117, 138, 150, 177, 227, 230, 230, 266, 275, 289, 289, 322, 341, 359, 366, 429, 439, 440, 461, 483, 487, 498, 515, 518, 563, 588, 680, 690, 698, 704, 784]}, "(0, 0, ζ)": {"ζ = 0": [0, 0, 0, 103, 105, 130, 137, 139, 191, 192, 225, 254, 259, 264, 303, 310, 316, 355, 406, 411, 414, 450, 460, 480, 509, 515, 520, 549, 567, 573, 592, 596, 661, 692, 703, 775], "ζ = 1/4*": [41, 59, 99, 101, 106, 126, 171, 176, 184, 192, 220, 230, 235, 240, 288, 311, 330, 340, 401, 402, 411, 451, 467, 487, 508, 510, 526, 544, 562, 587, 592, 612, 649, 692, 715, 772], "ζ = 1/2": [71, 83, 87, 96, 169, 173, 175, 183, 192, 193, 207, 215, 216, 225, 255, 291, 319, 358, 392, 394, 409, 453, 471, 499, 505, 510, 534, 537, 555, 591, 602, 630, 633, 692, 725, 767]}}, "density_of_states": {"bin_width_cm-1": 50, "percent_of_modes": [1, 5, 11, 10, 9, 6, 8, 5, 8, 8, 8, 5, 2, 5, 5, 3, 0], "percent_imaginary": 0.1}, "mean_frequency_cm-1": null, "zero_point_energy_meV_per_atom": null, "vibrational_entropy_J_per_K_mol_atoms": null, "isochoric_heat_capacity_J_per_K_mol_atoms": null}, "ground_state": {"method": "r²SCAN+U", "program": "our DFT code", "energy_above_hull_meV_per_atom": 103, "magnetic_order": "antiferromagnetic", "kind_of_order_is_decided_in_this_method": false}, "notes_on_the_results": {"notes": ["There are imaginary modes at 1 of the 6 wavevectors that were calculated. The lowest calculated mode is 47i cm⁻¹ at the zone-boundary point q = (1, 0, 0). It has 56% of its kinetic energy on Sb and 39% on Cr, and moves the atoms mostly along c. Cr moves furthest. So the crystal would distort at 0 K, unless zero-point motion prevents it. Heat can make such a structure stable, which harmonic phonons can't show.", "The sums over the modes don't count as values, since they need every mode to be real. With every imaginary mode taken as a real one of the same size, the sums over the zone give a mean frequency of 370 cm⁻¹, a zero-point energy of 68.8 meV per atom, and at 298 K an entropy of 18.7 and a heat capacity of 18.8 J/(K·mol of atoms).", "The forces are those of its calculated antiferromagnetic order at 0 K.", "The remaining notes are on the crystal's structure and ground state.", "The magnetic order is undecided, since the lowest states are too close to rank with confidence.", "The gap depends on the order: in r²SCAN+U and on the same k-points, another state, with a net moment of 1.0 μB per formula unit, has a gap that is 0.26 eV narrower.", "In our tests on oxides of tetravalent or pentavalent Cr, so narrow a gap in r²SCAN with a U was typically a quarter of HSE06's. So it may be several times too narrow, though the only one that we could set against measurement was too wide."]}, "run_times": {"this_property": ["Our DFT code, r²SCAN+U single point, 55 runs (spin-polarised): from 24 s (24 atoms, 240 k-points) to 2.9 min (48 atoms, 120 k-points) on 16 vCPUs, summing to 80 min.", "Our DFT code, PBEsol+U single point, 4 runs (24 atoms, spin-polarised): from 9 s (16 k-points, light settings) to 17 s (32 k-points) on 4 vCPUs (AMD EPYC), summing to 54 s.", "Our DFT code, PBEsol+U single point (24 atoms, 128 k-points, spin-polarised): 16 s on 16 vCPUs (AMD EPYC).", "Our DFT code, PBEsol+U search for the lowest filling of the orbitals, 2 runs (24 atoms, 16 k-points, spin-polarised, light settings): 8 to 13 s each on 4 vCPUs (AMD EPYC).", "Our DFT code, PBEsol+U relaxation (24 atoms, 72 k-points, spin-polarised, 5 steps): 17 s on 16 vCPUs (AMD EPYC).", "Our DFT code, PBEsol+U single point with band energies, 3 runs (24 atoms, 128 k-points, spin-polarised): from 12 s (bands at 11 k-points) to 25 s (bands at 98 k-points) on 16 vCPUs (AMD EPYC), summing to 52 s.", "Our DFT code, PBEsol+U DFPT permittivity and Born charges with their ground state (24 atoms, 128 k-points, further k-points of its own for the field's response, spin-polarised): 62 s on 16 vCPUs (AMD EPYC).", "phonopy, phonon spectrum and thermal properties from given force constants (12 atoms): 3 s on 4 vCPUs (AMD EPYC).", "phonopy, phonon density of states from given force constants (12 atoms): 2 s on 4 vCPUs (AMD EPYC).", "phonopy, phonon dispersion from given force constants (12 atoms): 2 s on 4 vCPUs (AMD EPYC).", "Together these used 22 vCPU-hours."]}}